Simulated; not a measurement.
{"formula": "SrGa12O19", "space_group": "P6_3/mmc", "property": "surface energy and band edges", "of": {"face": "(1 0 -1 2)", "termination": "O, with half a plane of Ga at 1.68 Å, GaO at 1.93 Å, O at 2.06 Å, 3 Ga at 2.19 Å, Ga2O6 at 2.59 Å, 2 O at 2.78 Å, 6 O at 3.03 Å, Sr at 3.21 Å and Ga at 3.43 Å beneath it as cut"}, "method": {"name": "r²SCAN on a slab", "program": "dft"}, "notes": ["The cut isn't flat, but goes round some atoms.", "The cut breaks 16.6 Ga–O (1.88 to 2.27 Å) and 6.9 Sr–O (2.80 to 2.90 Å) bonds per nm², for the two new faces together.", "The slab is bare and stoichiometric. A learned potential (PET-OMat) chose its cut and starting positions, from which r²SCAN relaxed it.", "The remaining notes are on the crystal's structure and ground state.", "The gap in r²SCAN is typically 20 to 30% too narrow, by our tests."], "caution": "Some of these results are doubtful; see the notes after them.", "structure": {"cell": {"a": 5.799, "c": 22.778}, "sites": [["Sr", "2c", "1/3", "2/3", 0.25], ["Ga", "2a", 0, 0, 0], ["Ga", "2b", 0, 0, 0.25], ["Ga", "4f", "1/3", "2/3", 0.5273], ["Ga", "4f", "1/3", "2/3", 0.69], ["Ga", "12k", 0.1681, 0.3362, 0.1095], ["O", "4e", 0, 0, 0.1501], ["O", "4f", "1/3", "2/3", 0.0553], ["O", "6h", 0.8177, 0.6354, 0.25], ["O", "12k", 0.1554, 0.3108, 0.5526], ["O", "12k", 0.4955, 0.991, 0.1502]], "relaxed_in": "r²SCAN", "starting_structure": "a calculated one from the Materials Cloud three-dimensional crystals database, as copied in the data set Massive Atomic Diversity", "slab": {"atoms": 192, "thickness_A": 13.8, "surface_cell": {"a": 5.8, "b": 24.89, "gamma": 90.0}}}, "values": {"surface_energy_J_per_m2": null, "ionisation_energy_eV": null, "electron_affinity_eV": null}, "ground_state": {"method": "r²SCAN", "program": "dft", "energy_above_hull_meV_per_atom": 0, "magnetic_order": "none"}, "notes_on_the_results": {"notes": ["More than 3.5 Å below the face, neighbouring atoms move 0.5 Å against each other as the slab relaxes, so it may no longer be a piece of this crystal. So its figures are unreliable, and none is given as a value."], "on_the_method": {"known_error": "None applies, since it gives no value."}}, "run_times": {"this_property": ["The learned potential PET-OMat, first guess at the structure, which DFT may not use (64 atoms): 12 s on 4 vCPUs (AMD EPYC).", "The learned potential PET-OMat, screening and relaxations of candidate slabs, 8 runs: from 10 s (at most 128 atoms) to 13 min (at most 200 atoms, 4 faces) on 16 vCPUs, summing to 54 min.", "r²SCAN single point, 11 runs: from 20 s (64 atoms, 32 k-points) to 20 min (192 atoms, 30 k-points, cell with vacuum) on 16 vCPUs (Intel Xeon), summing to 70 min.", "r²SCAN single point, 3 runs (64 atoms): from 82 s (20 k-points) to 4.3 min (70 k-points) on 4 vCPUs (Intel Xeon), summing to 8.9 min.", "r²SCAN single point, 3 runs (320 atoms, 30 k-points, cell with vacuum): 29 to 38 min each on 32 vCPUs (Intel Xeon), summing to 1.7 h.", "r²SCAN single point (64 atoms, 300 k-points): 4 s on one H100 GPU.", "r²SCAN relaxation in a fixed cell, 5 runs (cell with vacuum): from 2.2 min (192 atoms, 3 k-points, 7 steps) to 12 min (192 atoms, 14 k-points, 6 steps) on 16 vCPUs (Intel Xeon), summing to 37 min.", "r²SCAN relaxation in a fixed cell (320 atoms, 14 k-points, cell with vacuum, 8 steps): 25 min on 32 vCPUs (Intel Xeon).", "r²SCAN single point with band energies (256 atoms, 10 k-points, bands at 13 k-points, cell with vacuum): 10 min on 16 vCPUs (Intel Xeon).", "r²SCAN single point with band energies (64 atoms, 16 k-points, bands at 1 k-point): 32 s on 4 vCPUs (Intel Xeon).", "HSE06 single point with band energies (64 atoms, 16 k-points, bands at 1 k-point): 31 s on 32 vCPUs (AMD EPYC).", "HSE06 single point (192 atoms, 3 k-points, cell with vacuum): 8.6 min on 16 vCPUs (Intel Xeon).", "Together these used 117 vCPU-hours and 4 s of an H100.", "These runs were for 5 cuts of its faces together."]}}